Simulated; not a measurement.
{"formula": "ScPaS3", "space_group": "Cmcm", "property": "band gap", "method": {"name": "HSE06, without phonons or spin–orbit coupling", "program": "dft", "known_error": "We have no test on such magnets, and in our tests on four magnetic dioxides of actinides HSE06 missed the measured gap by 0.3 eV on average."}, "notes": ["HSE06's band edges were sought on its k-mesh, at points where the ground state's bands lie at or near their edges, and where its own levels pointed to a narrower gap. So a place that symmetry doesn't fix is usually taken from those bands, and is only rough.", "HSE06 with spin–orbit coupling isn't set up here for magnets.", "Spin–orbit coupling, which is left out, splits a partly filled f shell, and may change this gap markedly.", "Coordinates of k are in the reciprocal axes of the conventional cell.", "The remaining notes are on the crystal's structure and ground state.", "Few compounds of Pa have been made, so a missing competing phase is likelier than usual.", "A partly filled 5f shell has several states in r²SCAN, and a calculation can end in one that is up to 0.1 eV per atom above the lowest, with another gap and another ranking of the magnetic orders.", "r²SCAN puts the filled 5f levels of protactinium too high and the empty ones too low, so the real gap may be much wider than r²SCAN's.", "The ground state's two gaps alone don't show whether spin–orbit coupling has inverted the bands.", "r²SCAN can choose the wrong magnetic order, or give one to a crystal that really has none."], "caution": "The crystal's structure or ground state is in some doubt; see the notes after the results.", "values": {"band_gap_eV": 0.2, "gap_type": "indirect", "valence_top_at": "near k = (0.24, 0, 0)", "conduction_bottom_at": "zone-boundary point k = (0, 1, 0.5)", "least_direct_gap_eV": 0.84, "least_direct_gap_at": "near k = (0.05, 0, 0.5)", "band_gap_with_spin_orbit_eV": null}, "structure": {"cell": {"a": 3.746, "b": 12.155, "c": 9.216}, "sites": [["Sc", "4a", 0, 0, 0], ["Pa", "4c", 0, 0.2473, 0.25], ["S", "4c", 0, 0.9159, 0.25], ["S", "8f", 0, 0.359, 0.5625]], "relaxed_in": "r²SCAN", "starting_structure": "a guess, made by putting other elements into another crystal's structure, and relaxing or resizing it with learned potentials"}, "ground_state": {"method": "r²SCAN", "program": "dft", "energy_above_hull_meV_per_atom": 0, "band_gap_eV": 0.16, "band_gap_with_spin_orbit_eV": 0.06, "magnetic_order": "antiferromagnetic"}, "notes_on_the_results": {"notes": ["The remaining notes are on the crystal's structure and ground state.", "The ground state's moments on protactinium are the spins alone, without the orbital moments that spin–orbit coupling brings. The real moments on protactinium, and their order, may be quite different, or they may vanish."]}, "run_times": {"this_property": ["HSE06 single point with band energies, 5 runs (10 atoms, 48 k-points, spin-polarised): from 3.4 min (bands at 4 k-points) to 10 min (bands at 6 k-points) on 16 vCPUs (Intel Xeon), summing to 35 min.", "PBEsol+U single point, 2 runs (10 atoms, 12 k-points, spin-polarised): 17 to 94 s each on 4 vCPUs (Intel Xeon).", "PBEsol+U search for the lowest filling of the orbitals (10 atoms, 12 k-points, spin-polarised, light settings): 5.5 min on 4 vCPUs (Intel Xeon).", "Together these used 9.7 vCPU-hours."]}}